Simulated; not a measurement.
{"formula": "Na3Ir(NO2)6", "space_group": "R-3m", "property": "effective masses", "method": {"name": "r²SCAN without spin–orbit coupling or phonons, as the bare bands' conductivity masses, averaged over each edge's carriers at 300 K", "program": "The DFT code and BoltzTraP2 26.3.1"}, "notes": ["A carrier's mass is the harmonic mean over directions.", "The distance to the next band is the least at one k-point, among the states within 0.1 eV of the edge.", "Spin–orbit coupling on its heavy atoms can change the masses markedly.", "Coordinates of k are in the reciprocal axes of the conventional cell.", "The remaining notes are on the crystal's structure and ground state.", "In our tests on compounds of Rh, Ir, Pd, Pt or Au with oxygen or a halogen, the gap in r²SCAN was typically 30 to 50% narrower than HSE06's, which may itself be too wide."], "caution": "Some of these results are doubtful; see the notes after them.", "values": {"electron_mass_mₑ": 6.9, "electron_masses_by_direction_mₑ": {"in the ab plane": 6.0, "along c": 9.4}, "electron_density_of_states_mass_mₑ": 16, "effective_density_of_conduction_states_at_300_K_per_cm3": 1.6e+21, "conduction_bottom_at": "near k = (0.27, 0, 1.19)", "distance_to_the_next_conduction_band_eV": 0.0, "hole_mass_mₑ": 2.8, "hole_masses_by_direction_mₑ": {"in the ab plane": 3.5, "along c": 2.0}, "hole_density_of_states_mass_mₑ": 10, "effective_density_of_valence_states_at_300_K_per_cm3": 8.3e+20, "valence_top_at": "zone-boundary point k = (0, 0, 1.5)", "distance_to_the_next_valence_band_eV": 0.0}, "structure": {"cell": {"a": 7.945, "c": 14.698}, "sites": [["Na", "3a", 0, 0, 0], ["Na", "6c", 0, 0, 0.2327], ["Ir", "3b", 0, 0, 0.5], ["N", "18h", 0.1256, 0.8744, 0.5771], ["O", "18h", 0.1243, 0.8757, 0.6608], ["O", "18h", 0.1283, 0.8717, 0.1292]], "relaxed_in": "r²SCAN", "starting_structure": "a calculated one from the Materials Project"}, "ground_state": {"method": "r²SCAN", "program": "dft", "energy_above_hull_meV_per_atom": 72, "magnetic_order": "none"}, "notes_on_the_results": {"notes": ["The conduction band comes within 0.02 eV of its bottom at the zone-boundary point k = (0, 0, 1.5) too.", "Two bands meet at the valence top.", "HSE06 puts the conduction bottom near k = (0.2, 0, 1.2), so the electrons' masses may differ from these.", "HSE06 puts the valence top near k = (0.2, 0, 1.2), so the holes' masses may differ from these."], "on_the_method": {"known_error": "We have no test on bands as narrow as its electrons', whose masses depend strongly on the functional, and whose real carriers often hop as small polarons."}}, "run_times": {"this_property": ["r²SCAN single point with band energies, 3 runs (22 atoms, 50 k-points): from 6 s (bands at 2 k-points) to 16 s (bands at 31 k-points) on 4 vCPUs (AMD EPYC), summing to 34 s.", "r²SCAN single point with band energies, 4 runs (22 atoms, 50 k-points): from 17 s (bands at 187 k-points) to 25 s (bands at 150 k-points) on 16 vCPUs, summing to 85 s.", "BoltzTraP2, band interpolation and Boltzmann transport (22 atoms, 7 bands, 364 irreducible k-points): 26 s on 4 vCPUs (AMD EPYC).", "Together these used 27 vCPU-minutes."]}}